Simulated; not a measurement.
{"formula": "Cs2Np2SnSe6", "space_group": "C2/m", "property": "Mössbauer parameters", "of": {"nucleus": "119Sn"}, "method": {"name": "r²SCAN+rVV10", "program": "dft", "known_error": "In our tests its isomer shifts missed 27 measured ones by 0.12 mm/s on average, and its splittings were typically a quarter off, and too large for tin(II)."}, "notes": ["The parameters are for atoms at rest. Velocities are for the γ ray of 23.87 keV. The splitting has the sign of eQVzz, for the excited level's tabulated quadrupole moment Q of −132 mb (Stone, IAEA, INDC(NDS)-0833, 2021).", "The hyperfine field rests on the calculated magnetic order, leaves out its orbital and dipolar parts, and isn't given as a value. At Sb in Pd₂MnSb it was 15% too large (Phys. Rev. C 13, OSTI 7362589).", "The isomer shift is against CaSnO₃ or SnO₂, from the density at the nucleus by a straight line that is fitted to the measured shifts of 27 sites. How well it ranks similar crystals hasn't been tested.", "Spin–orbit coupling is left out, which can move the gradients at and beside Np and Sn. In our tests it moved some heavy elements' by next to nothing, and Bi's in Bi₂Se₃ by over half.", "The gradients are those of the magnetic state, whose order, uneven filling of the orbitals or slight distortion can give a site a gradient or an asymmetry that the structure's symmetry forbids.", "The remaining notes are on the crystal's structure and ground state.", "A partly filled 5f shell has several states in r²SCAN, and a calculation can end in one that is up to 0.1 eV per atom above the lowest, with another gap and another ranking of the magnetic orders.", "The ground state's moments on neptunium are the spins alone, without the orbital moments that spin–orbit coupling brings. The real moments on neptunium, and their order, may be quite different, or they may vanish.", "r²SCAN puts the filled 5f levels of neptunium too high and the empty ones too low, so the real gap may be much wider than r²SCAN's.", "r²SCAN+rVV10 can choose the wrong magnetic order, or give one to a crystal that really has none."], "caution": "The crystal's structure or ground state is in some doubt; see the notes after the results.", "values": {"sites": {"Sn": {"isomer_shift_mm_per_s": 3.83, "quadrupole_splitting_mm_per_s": 0.13, "Vzz_1e21_V_per_m2": -1.54, "asymmetry": 0.39, "Vzz_axis": "at 71° to its shortest bond (to Se)", "contact_hyperfine_field_T": null}}}, "structure": {"cell": {"a": 7.301, "b": 12.658, "c": 8.729, "beta": 105.3}, "sites": [["Cs", "4g", 0, 0.1613, 0], ["Np", "4h", 0, 0.3336, 0.5], ["Sn", "2c", 0, 0, 0.5], ["Se", "4i", 0.2887, 0, 0.3154], ["Se", "8j", 0.2314, 0.173, 0.6838]], "relaxed_in": "r²SCAN+rVV10", "starting_structure": "a calculated one from the Alexandria database"}, "ground_state": {"method": "r²SCAN+rVV10", "program": "dft", "energy_above_hull_meV_per_atom": 37, "magnetic_order": "antiferromagnetic"}, "notes_on_the_results": {"notes": ["At Sn the calculation gives a contact hyperfine field of zero.", "By Löwdin's projections, Sn's valence shell holds 1.89 s and 1.67 p electrons, of which the p orbital along the axis of Vzz holds 0.57 electrons, and the two across it 0.55 each on average. These counts move charge from anions to cations, so they compare only between sites with like neighbours, and to about 0.03 electron. In our tests an imbalance of under 0.2 electron followed the gradient poorly. In a few test crystals an s electron was worth about +3.6 mm/s of shift, and a p electron −0.4.", "The remaining notes are on the crystal's structure and ground state.", "Relaxing the crystal in its magnetic order failed or led to another order, so its structure is not its own minimum."]}, "run_times": {"this_property": ["r²SCAN+rVV10 single point with electric field gradients, 2 runs (22 atoms, 50 k-points, spin-polarised): 47 s to 2.4 min each on 16 vCPUs.", "r²SCAN+rVV10 single point (22 atoms, 50 k-points, spin-polarised): 4.6 min on 16 vCPUs (Intel Xeon).", "Together these used 2.1 vCPU-hours."]}}